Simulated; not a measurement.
{"formula": "YRhPt2Si2", "space_group": "P-3m1", "property": "relaxed structure and formation energy", "method": {"name": "r²SCAN", "program": "our DFT code", "known_error": "On alloys and other crystals with few anions or none in our tests, it missed measured formation enthalpies by 0.05 eV per atom and volumes by 1.5% on average. Its competing phases and elements may have used any of our builds. Put on one zero, their energies agreed within 0.13 meV per atom in nine of ten, but about one magnetic run in fifty ended in another state."}, "notes": ["A learned potential took the relaxation's first steps, and DFT finished it. No distortion of lower symmetry was looked for, except any that an order of spins or orbitals brings, so the crystal may be unstable against one.", "The values with spin–orbit coupling rest on a further run, with no atom moved. All the others leave it out. In our tests on six compounds, our DFT code and VASP differed by 0.01 eV per atom on average in the coupling's effect on the formation energy.", "The hull is built from a list of measured and predicted phases of these elements, in the same method. Most of those were relaxed by a learned potential and then loosely by DFT, which in a few left the potential's cell as it was.", "In our tests the cohesive energies of 22 transition metals missed by 0.4 eV per atom on average, and a compound carries its elements' errors in proportion.", "The states at the Fermi level are averaged over about 0.1 eV.", "The formation energy is relative to hcp Y (ferromagnetic in r²SCAN, unlike the real metal; the moments lower that metal by about 40 meV per Y atom), fcc Rh, fcc Pt and diamond Si.", "Our list of phases has no other structure of this formula, so none was compared."], "structure": {"cell": {"a": 4.131, "c": 6.75}, "sites": [["Y", "1a", 0, 0, 0], ["Rh", "1b", 0, 0, 0.5], ["Pt", "2d", "1/3", "2/3", 0.2868], ["Si", "2d", "1/3", "2/3", 0.6721]], "relaxed_in": "r²SCAN", "before_relaxation": {"source": "a calculated one from the Alexandria database", "space_group": "P-3m1", "cell": {"a": 4.172, "c": 6.715}, "sites": [["Y", "1a", 0, 0, 0], ["Rh", "1b", 0, 0, 0.5], ["Pt", "2d", "1/3", "2/3", 0.2846], ["Si", "2d", "1/3", "2/3", 0.6749]]}}, "values": {"formation_energy_eV_per_atom": -1.078, "energy_above_hull_meV_per_atom": 57, "cohesive_energy_eV_per_atom": 6.12, "band_gap_eV": 0.0, "states_at_fermi_level_per_eV_per_atom": 0.31, "unenhanced_sommerfeld_coefficient_mJ_per_K2_per_mol_of_atoms": 0.74, "density_g_per_cm3": 10.62, "volume_Å3_per_atom": 16.62, "magnetic_order": "none", "formation_energy_with_spin_orbit_eV_per_atom": -1.065, "band_gap_with_spin_orbit_eV": 0.0, "states_at_fermi_level_with_spin_orbit_per_eV_per_atom": 0.32, "dimensions_of_bonding": 3, "is_polar": false, "nearest_neighbours_Å": {"Pt–Si": 2.4, "Rh–Si": 2.65, "Y–Pt": 3.07}, "neighbours": {"Y": "6 Pt at 3.07 Å, 6 Si at 3.25 Å and 2 Rh at 3.37 Å", "Rh": "6 Si at 2.65 Å, 6 Pt at 2.79 Å and 2 Y at 3.37 Å", "Pt": "4 Si (3 at 2.40 and 1 at 2.60 Å), 3 Rh at 2.79 Å and 3 Y at 3.07 Å", "Si": "4 Pt (3 at 2.40 and 1 at 2.60 Å), 3 Rh at 2.65 Å and 3 Y at 3.25 Å"}, "shortest_distances_of_other_pairs_Å": {"Si–Si": 3.33, "Pt–Pt": 3.74}, "lowest_mixture_of_other_formulas": [{"formula": "YRhPtSi2", "space_group": "P4/nmm", "share_of_atoms": 0.357, "formation_energy_eV_per_atom": -1.201, "structure_is_by_analogy": true}, {"formula": "Y2Pt7Si4", "space_group": "Pnma", "share_of_atoms": 0.309, "formation_energy_eV_per_atom": -1.094, "structure_is_by_analogy": true}, {"formula": "YRh6Si4", "space_group": "P-6m2", "share_of_atoms": 0.175, "formation_energy_eV_per_atom": -1.048, "structure_is_from": "Alexandria"}, {"formula": "YPt3Si", "space_group": "P4mm", "share_of_atoms": 0.159, "formation_energy_eV_per_atom": -1.163, "structure_is_by_analogy": true}], "energy_above_that_mixture_meV_per_atom": 57}, "notes_on_the_results": {"notes": ["No lower state came from starting with parallel or opposed spins."]}, "run_times": {"relaxation_and_ground_state": ["The learned potential PET-MAD, first guess at the structure, which DFT may not use (6 atoms): 9 s on 4 vCPUs (Intel Xeon).", "Our DFT code, r²SCAN single point, 9 runs: from 6 s (6 atoms, 144 k-points, spin-polarised) to 15 s (12 atoms, 225 k-points, spin-polarised, light settings) on 4 vCPUs (AMD EPYC), summing to 81 s.", "Our DFT code, r²SCAN single point, 2 runs (12 atoms, 288 k-points, spin-polarised, light settings): 14 to 16 s each on 16 vCPUs (AMD EPYC).", "Our DFT code, r²SCAN relaxation (6 atoms, 450 k-points, 6 steps): 13 s on 4 vCPUs (AMD EPYC).", "Our DFT code, r²SCAN relaxation (6 atoms, 1,125 k-points, 5 steps): 11 s on 16 vCPUs (AMD EPYC).", "Our DFT code, r²SCAN single point with band energies (6 atoms, 450 k-points, bands at 258 k-points): 18 s on 4 vCPUs (AMD EPYC).", "Our DFT code, r²SCAN single point with density of states (6 atoms, 240 k-points, 1,920-point k-mesh for the density of states): 11 s on 4 vCPUs (AMD EPYC).", "Our DFT code, r²SCAN+SOC single point with density of states (6 atoms, 240 k-points, 1,920-point k-mesh for the density of states): 16 s on 16 vCPUs (AMD EPYC).", "Together these used 24 vCPU-minutes."]}}